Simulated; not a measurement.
{"formula": "BaAgScS3", "space_group": "Pnma", "property": "point defect", "of": {"defect": "Sc vacancy"}, "method": {"name": "HSE06 supercell at one k-point, with the atoms held where r²SCAN left them after a search in PBEsol, and corrected for its size", "program": "VASP 6.6.1, with our DFT code for the band gap and the permittivities, and pydefect 0.10.1 for the correction"}, "notes": ["Charges from +3 to −3 were calculated, in a supercell of 72 atoms whose images lie 10.1 Å apart. There, at one mean-value k-point, away from Γ, VASP relaxed 38 defect structures with PBEsol, and then, with r²SCAN, the best at each charge that the defect held. A relaxation stops, often at its first step in the second functional, once it is predicted to gain under 4 meV more in the first or 8 meV in the second, and that gain is counted. One that runs out of steps may have up to 50 meV left. The size correction (after Kumagai and Oba) uses a static permittivity of 13 to 20 by axis.", "At a charge of −1 or above, the vacancy's holes can bond the anions around it in many ways. So further starting structures brought those anions together, or moved one towards the empty site. The most promising new structures, if any, were also relaxed in r²SCAN, and count where it finds them clearly lower. A still lower one isn't ruled out.", "Only the nearest neighbours are listed, so longer bonds may be left out.", "The remaining notes are on the crystal's structure and ground state.", "r²SCAN puts Cu's and Ag's filled d levels too high, so such a compound's gap is typically 0.6 to 1.1 eV too narrow, and can close."], "caution": "Some of these results are doubtful; see the notes after them.", "values": {"host_band_gap_eV": 1.88, "stable_charges": null, "transition_levels": [{"charges": "0/-3", "above_valence_band_eV": null, "below_conduction_band_eV": null}]}, "structure": {"cell": {"a": 13.721, "b": 4.006, "c": 10.132}, "sites": [["Ag", "4c", 0.0047, 0.25, 0.0959], ["Ba", "4c", 0.2651, 0.25, 0.5464], ["Sc", "4c", 0.4837, 0.25, 0.838], ["S", "4c", 0.1073, 0.25, 0.8612], ["S", "4c", 0.136, 0.25, 0.2666], ["S", "4c", 0.4097, 0.25, 0.0684]], "relaxed_in": "r²SCAN", "starting_structure": "a calculated one from the Open Quantum Materials Database"}, "ground_state": {"method": "r²SCAN", "program": "our DFT code", "energy_above_hull_meV_per_atom": 22, "magnetic_order": "none"}, "notes_on_the_results": {"notes": ["VASP then ran HSE06 on five of the defect's structures and on the perfect cell, with the atoms held. Those are the states that were stable in r²SCAN or might become so, and the hybrid hasn't tested any other charge. The valence-band top is the perfect cell's highest level, moved by r²SCAN's step from its k-point to the true top, and the gap of 1.9 eV is HSE06's by our DFT code.", "The study in r²SCAN has these doubts. The energy at a charge of +1 turns on whether one of its orbitals shifts with a band edge from r²SCAN to HSE06, so neither that nor its levels are settled. A separate search, for the crystal's doping limits, found this defect lower, with a formation energy at the valence-band top of 2.54 eV at a charge of −2. So which charges are stable isn't settled, nor is any level or energy that this undercuts. Whether a charge more positive than −2 is stable isn't known, since that turns on an energy that this method can't give. The hybrid ran only on its structures, so a level beside a charge of −1, −2 and −3 isn't settled here either.", "As the Fermi level rises through the gap, the defect's charge seems to go from 0 to −3. (0/−3) isn't settled: at a charge of −2, the search for a trapped hole found only one that has at most a quarter of its orbital on any one atom, and whose depth this method can't give. Such a carrier can still be a small polaron that one atom shares with its neighbours. By r²SCAN or r²SCAN+rVV10, with the self-interaction taken out, most that we examined had over two thirds of their orbital on seven atoms. Whatever that state's energy, the charges −1 and −3 cross 0.42 eV above the valence-band top and 1.46 eV below the conduction-band bottom. The charge of 0 may not be stable at all, since the state at a charge of −2 may lie lower. No positive state was found to be stable in the gap (though the crossing (+2/0) lies only 0.05 eV inside the valence band).", "Counting from the valence-band top, the study from r²SCAN's energies, in the same gap, has (+1/0) at 0.15 eV; (0/−1) at 0.26 eV; (−1/−3) unsettled at 0.66 eV. Not all of that study's levels are settled.", "At a charge of −3, one Ag atom nearby moves 1.3 Å towards the site, and then has 4 S at 2.44 to 2.91 Å and 1 Ag at 2.85 Å, while one other Ag atom moves 1.2 Å towards the site. At a charge of 0, with one unpaired electron and 57% of the atoms' spin on two S and two Ag, one Ag atom nearby moves 1.2 Å towards the site, and then has 4 S at 2.38 to 2.83 Å, while one other Ag atom moves 0.9 Å towards the site, and two S have formed a bond of 2.09 Å.", "These further numbers aren't settled. By HSE06's own states, at +2, +1, 0, −1 and −3, (0/−3) lies 0.51 eV above the valence-band top."], "on_the_method": {"known_error": "This sort of defect wasn't checked systematically, but donors' levels deeper than 0.1 eV were 0.3 eV from measured ones on average, and anion vacancies' 0.5 eV."}}, "run_times": {"this_property": ["Our DFT code, r²SCAN single point (24 atoms, 20 k-points): 15 s on 4 vCPUs (Intel Xeon).", "Our DFT code, HSE06 single point (24 atoms, 32 k-points): 2.3 min on 32 vCPUs (Intel Xeon).", "Our DFT code, r²SCAN single point with band energies (24 atoms, 63 k-points, bands at 4 k-points): 12 s on 16 vCPUs (Intel Xeon).", "Our DFT code, r²SCAN DFPT Γ-point phonons, permittivity and Born charges with their ground state (24 atoms, 48 k-points, further k-points of its own for the field's response): 4.8 min on 16 vCPUs (Intel Xeon).", "pydefect, finite-size charge corrections, 55 runs: 2 to 9 s each on 4 vCPUs (AMD EPYC), summing to 3.1 min.", "Its runs, timed or not, include those on the perfect crystal, and the semilocal search for the defect's structures."]}}